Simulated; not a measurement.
{"formula": "Ba2AcUO6", "space_group": "P2_1/c", "property": "orbital make-up of the electronic states", "method": {"name": "r²SCAN+U (U = 1 eV on uranium), with Löwdin's projections of the states", "program": "dft", "known_error": "We haven't tested it with a U on an f shell, and without a U another choice of orbitals often changes a share by 10 to 60% of itself, and typically moves a centre by 0.1 eV, or by 0.3 for an early metal's d and 0.7 for a metal's p."}, "notes": ["The DFT code projects the states on free atoms' orbitals, made orthogonal by Löwdin's method, and our own script averages over energy, so counts and shares are approximate.", "A shell's centre is the mean energy of the middle 80% of its filled states, over all its element's atoms, and its marks are the means around their 10% and 90% points. Its count includes its share of the bonds, so a formally empty shell has one too.", "What a shell has below the lowest energy that is counted, as in the 2s bands of N, O and F, is left out, so its count can be short.", "Energies are from the valence-band top, and states are counted down to −12 eV, or −17 for Ba 5p. A shell may have gaps between its marks, so its centre is a mean and needn't be a level. Weight in a distant band can pull a mark far out, and the centre too.", "The U lowers the filled states of the shell that it acts on and raises the empty ones, so these figures depend on its size.", "In reality the 5f states of U are much changed by spin–orbit coupling and by correlation, which are left out, so their figures are only a rough guide.", "The shares of the highest filled and the lowest empty state are means over any states that are degenerate with them. Those within 0.3 eV can differ, since a flatter band nearby can outweigh that state.", "The rest of the states lies in shells that aren't named, such as most elements' outer s, or in no orbital, as between the atoms. Most metals' empty p shells aren't projected on, so their neighbours' counts and shares take in part of that weight.", "The empty d shell of Ba is projected on for the shares, and not for the counts.", "The d shells of Ba, Ac and U are wide enough to take in part of the neighbours' states, so their weight in the filled states can be too high.", "The f shell of Ac is empty in the free atom, so its count is mixed in from other states, and its weight in the filled states depends much on the projection.", "These states are calculated without spin–orbit coupling, which would split Ba 5p.", "The remaining notes are on the crystal's structure and ground state.", "The ground state's moments on uranium are the spins alone, without the orbital moments that spin–orbit coupling brings. The real moments on uranium, and their order, may be quite different, or they may vanish.", "In our tests on UO₂, CeO₂ and CeF₃, the gap in r²SCAN+U was about 1 to 3 eV too narrow (against the measured gaps in Chen and Kaltsoyannis, J. Phys. Chem. C 126, 11426, 2022; Lukens et al., Chemical Science, 2023; and Itoh et al., Journal of Luminescence, 2009).", "With spin–orbit coupling a gap in r²SCAN+U is usually too narrow, so it needn't be nearer the real one than the gap without.", "r²SCAN+U can choose the wrong magnetic order, or give one to a crystal that really has none."], "caution": "The crystal's structure or ground state is in some doubt; see the notes after the results.", "structure": {"cell": {"a": 6.335, "b": 6.404, "c": 10.962, "beta": 124.91}, "sites": [["Ba", "4e", 0.2596, 0.0344, 0.7495], ["Ac", "2a", 0, 0, 0], ["U", "2d", 0.5, 0, 0.5], ["O", "4e", 0.1739, 0.0345, 0.2693], ["O", "4e", 0.2764, 0.6926, 0.0481], ["O", "4e", 0.3655, 0.2269, 0.0557]], "relaxed_in": "r²SCAN+U (U = 1 eV on uranium)", "starting_structure": "a calculated one from the Alexandria database"}, "values": {"filled_shells": {"Ba 5p": {"electrons_per_atom": 5.9, "centre_eV": -12.08, "lower_mark_eV": -12.4, "upper_mark_eV": -11.4}, "Ac 6d": {"electrons_per_atom": 1.1, "centre_eV": -3.22, "lower_mark_eV": -4.2, "upper_mark_eV": -2.0}, "Ac 5f": {"electrons_per_atom": 0.5, "centre_eV": -2.6, "lower_mark_eV": -3.7, "upper_mark_eV": -1.6}, "U 6d": {"electrons_per_atom": 1.6, "centre_eV": -3.68, "lower_mark_eV": -4.2, "upper_mark_eV": -3.1}, "U 5f": {"electrons_per_atom": 2.6, "centre_eV": -1.51, "lower_mark_eV": -3.0, "upper_mark_eV": 0.0}, "O 2p": {"electrons_per_atom": 4.8, "centre_eV": -2.7, "lower_mark_eV": -3.9, "upper_mark_eV": -1.7}}, "shares_within_0.3_eV_of_the_valence_band_top_percent": {"U 5f": 99}, "shares_within_0.3_eV_of_the_conduction_band_bottom_percent": {"U 5f": 76, "Ac 6d": 7, "O 2p": 7, "Ba 5d": 6, "Ac 5f": 1, "the rest": 3}, "shares_of_the_highest_filled_state_percent": {"U 5f": 99}, "shares_of_the_lowest_empty_state_percent": {"U 5f": 68, "Ac 6d": 14, "Ba 5d": 8, "O 2p": 8, "the rest": 3}, "other_spins_edge_below_the_valence_band_top_eV": 1.14, "other_spins_edge_above_the_conduction_band_bottom_eV": 0.21, "top_and_bottom_have_opposite_spins": false}, "ground_state": {"method": "r²SCAN+U", "program": "dft", "energy_above_hull_meV_per_atom": 0, "magnetic_order": "ferromagnetic", "kind_of_order_is_decided_in_this_method": false}, "notes_on_the_results": {"notes": ["The highest energy at which Ba 5p holds most of the states is −11.74 eV, and the next band begins 7.30 eV above that.", "The remaining notes are on the crystal's structure and ground state.", "One compound that might be among its lowest competing phases, Ba₁₇U₁₁O₄₂ (from the Materials Project, space group P-1, with 70 atoms in its primitive cell), went uncalculated, so the energy above the hull may be too low.", "The magnetic order is undecided, since the lowest states are too close to rank with confidence.", "The gap depends on the order: in r²SCAN+U and on the same k-points, another state, with opposed spins and no net moment, has a gap that is 0.11 eV wider.", "The electrons with a U may settle in several states, and this is the lowest that a search found in this cell."]}, "run_times": {"this_property": ["r²SCAN+U single point with density of states, 2 runs (20 atoms, 48 k-points, 567-point k-mesh for the density of states, spin-polarised): 2.3 to 3.6 min each on 16 vCPUs (Intel Xeon).", "Of these, the runs added for the analysis of the shells (methods run: r²SCAN+U) used 37 vCPU-minutes.", "Of these, the runs added for the analysis of the band edges (methods run: r²SCAN+U) used 58 vCPU-minutes.", "A calculation may also rest on runs that weren't added for it."]}}